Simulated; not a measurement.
{"formula": "ZrBr4", "space_group": "C2/c", "property": "effective masses", "method": {"name": "r²SCAN+rVV10 without spin–orbit coupling or phonons, as the bare bands' conductivity masses, averaged over each edge's carriers at 300 K", "program": "The DFT code and BoltzTraP2 26.3.1", "known_error": "In our tests against HSE06 with spin–orbit coupling, r²SCAN's mean masses were 8% off for the electrons of 12 semiconductors and 13% off for the holes of nine, which were mostly too light."}, "notes": ["A carrier's mass is the harmonic mean over directions.", "The distance to the next band is the least at one k-point, among the states within 0.1 eV of the edge.", "Coordinates of k are in the reciprocal axes of the conventional cell.", "The remaining notes are on the crystal's structure and ground state.", "The gap of a halide in r²SCAN+rVV10 is typically 25 to 35% too narrow, by our tests."], "values": {"electron_mass_mₑ": 2.4, "electron_masses_by_direction_mₑ": {"at 6° from c": 1.5, "along b": 3.2, "at 6° from the normal to the bc plane": 3.6}, "electron_density_of_states_mass_mₑ": 4.0, "effective_density_of_conduction_states_at_300_K_per_cm3": 2e+20, "conduction_bottom_at": "near k = (0.12, 1, −0.5)", "distance_to_the_next_conduction_band_eV": 0.0, "hole_mass_mₑ": 1.7, "hole_masses_by_direction_mₑ": {"along b": 1.2, "at 7° from a": 1.3, "at 7° from the normal to the ab plane": 5.8}, "hole_density_of_states_mass_mₑ": 2.0, "effective_density_of_valence_states_at_300_K_per_cm3": 7.2e+19, "valence_top_at": "zone-boundary point k = (0, 1, 0)", "distance_to_the_next_valence_band_eV": 0.04}, "structure": {"cell": {"a": 7.601, "b": 15.545, "c": 6.538, "beta": 123.79}, "sites": [["Zr", "4e", 0, 0.0812, 0.25], ["Br", "8f", 0.2355, 0.056, 0.7331], ["Br", "8f", 0.2534, 0.1835, 0.256]], "relaxed_in": "r²SCAN+rVV10", "starting_structure": "a calculated one from the Alexandria database"}, "ground_state": {"method": "r²SCAN+rVV10", "program": "dft", "energy_above_hull_meV_per_atom": 0, "magnetic_order": "none"}, "run_times": {"this_property": ["r²SCAN+rVV10 single point with band energies, 5 runs (10 atoms, 36 k-points): from 7 s (bands at 56 k-points) to 20 s (bands at 320 k-points) on 16 vCPUs (Intel Xeon), summing to 73 s.", "r²SCAN+rVV10 single point with band energies, 2 runs (10 atoms, 36 k-points): 6 s (bands at 5 k-points) and 10 s (bands at 1 k-point) on 4 vCPUs (Intel Xeon).", "BoltzTraP2, band interpolation and Boltzmann transport (10 atoms, 10 bands, 567 irreducible k-points): 23 s on 4 vCPUs (Intel Xeon).", "Together these used 22 vCPU-minutes."]}}